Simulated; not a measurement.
{"formula": "MgV3O(PO4)3", "space_group": "P2_1/m", "property": "relaxed structure and formation energy", "method": {"name": "r²SCAN+U (U = 1 eV on V)", "program": "dft", "known_error": "On oxides and halides with a U in our tests, it missed measured formation enthalpies by 0.03 eV per atom and volumes by 1% on average. Its competing phases and elements may have used any of our builds. Put on one zero, their energies agreed within 0.13 meV per atom in nine of ten, but about one magnetic run in fifty ended in another state."}, "notes": ["A learned potential took the relaxation's first steps, and DFT finished it. No distortion of lower symmetry was looked for, except any that an order of spins or orbitals brings, so the crystal may be unstable against one.", "The hull is built from a list of measured and predicted phases of these elements, in the same method. Most of those were relaxed by a learned potential and then loosely by DFT, which in a few left the potential's cell as it was.", "The energies of the metals with a U, and of O₂, F₂ and Cl₂, each have a shift that is fitted to measured formation enthalpies.", "A label such as V1 counts that element's sites, in the structure's order.", "The formation energy is relative to hcp Mg, V's fitted energy, black P (measured enthalpies usually start from red P or else from white P, which lies higher) and O₂'s fitted energy.", "In our tests on oxides, the gap in r²SCAN with a U missed measured ones by 0.5 eV on average, and was about as often too wide as too narrow.", "r²SCAN+U can choose the wrong magnetic order, or give one to a crystal that really has none."], "caution": "Some of these results are doubtful; see the notes after them.", "values": {"formation_energy_eV_per_atom": -2.593, "energy_above_hull_meV_per_atom": 60, "band_gap_eV": 0.95, "gap_is_direct": true, "least_direct_gap_eV": 0.95, "density_g_per_cm3": 3.41, "volume_Å3_per_atom": 11.66, "magnetic_order": "ferrimagnetic", "kind_of_order_is_decided_in_this_method": false, "net_moment_μB_per_formula_unit": 2.0, "dimensions_of_bonding": 3, "is_polar": false, "nearest_neighbours_Å": {"P–O": 1.51, "V–O": 1.86, "Mg–O": 2.12}, "neighbours": {"Mg": "7 O at 2.12 to 2.53 Å", "V1 and V2": "6 O at 1.86 to 2.25 Å [VO₆ octahedron, uneven bonds, angles 66 to 114°]", "V3": "5 O at 1.86 to 2.04 Å", "P1, P2 and P3": "4 O at 1.51 to 1.55 Å", "O1, O3 and O6": "1 P at 1.51 to 1.54 Å and 1 V at 1.86 to 1.94 Å (P–O–V 141 to 169°)", "O2": "3 V (1 at 1.86 and 2 at 1.99 Å)", "O4, O9 and O10": "1 P at 1.53 to 1.54 Å, 1 Mg at 2.12 to 2.36 Å and 1 V at 2.03 to 2.25 Å", "O5 and O7": "1 P at 1.55 Å and 2 V at 1.93 to 2.11 Å", "O8": "1 P at 1.54 Å, 1 V at 2.01 Å (P–O–V 130°) and 1 Mg at 2.53 Å"}, "shortest_distances_of_other_pairs_Å": {"Mg–P": 2.81, "V–V": 3.2, "Mg–V": 3.83}, "lowest_mixture_of_other_formulas": [{"formula": "Mg3V4(PO4)6", "space_group": "P-1", "share_of_atoms": 0.617, "formation_energy_eV_per_atom": -2.71, "structure_is_from": "the Materials Project"}, {"formula": "V4O3(PO4)2", "space_group": "P-1", "share_of_atoms": 0.283, "formation_energy_eV_per_atom": -2.559, "structure_is_from": "our own calculations"}, {"formula": "VPO4", "space_group": "Cmcm", "share_of_atoms": 0.1, "formation_energy_eV_per_atom": -2.574, "structure_is_from": "the Materials Project"}], "energy_above_that_mixture_meV_per_atom": 60}, "structure": {"cell": {"a": 7.492, "b": 6.392, "c": 9.897, "beta": 100.33}, "sites": [["Mg", "2e", 0.3694, 0.25, 0.8058], ["V", "2a", 0, 0, 0], ["V", "2e", 0.3514, 0.25, 0.2049], ["V", "2e", 0.7804, 0.25, 0.4284], ["P", "2e", 0.2182, 0.25, 0.5029], ["P", "2e", 0.6756, 0.25, 0.1027], ["P", "2e", 0.7293, 0.25, 0.7607], ["O", "2e", 0.0257, 0.25, 0.4168], ["O", "2e", 0.1211, 0.25, 0.0962], ["O", "2e", 0.3489, 0.25, 0.4007], ["O", "2e", 0.4831, 0.25, 0.0181], ["O", "2e", 0.6289, 0.25, 0.249], ["O", "2e", 0.7736, 0.25, 0.6173], ["O", "2e", 0.9108, 0.25, 0.8649], ["O", "4f", 0.2162, 0.5483, 0.9088], ["O", "4f", 0.2504, 0.0648, 0.6036], ["O", "4f", 0.3894, 0.5651, 0.2126]], "relaxed_in": "r²SCAN+U (U = 1 eV on V)", "before_relaxation": {"source": "a calculated one from the Materials Project", "space_group": "P2_1/m", "cell": {"a": 7.677, "b": 6.401, "c": 10.101, "beta": 100.15}, "sites": [["Mg", "2e", 0.3736, 0.25, 0.8154], ["V", "2a", 0, 0, 0], ["V", "2e", 0.3582, 0.25, 0.2003], ["V", "2e", 0.7812, 0.25, 0.4332], ["P", "2e", 0.2156, 0.25, 0.4983], ["P", "2e", 0.6795, 0.25, 0.1093], ["P", "2e", 0.7281, 0.25, 0.7626], ["O", "2e", 0.0236, 0.25, 0.4182], ["O", "2e", 0.1199, 0.25, 0.0928], ["O", "2e", 0.3402, 0.25, 0.3949], ["O", "2e", 0.4893, 0.25, 0.0237], ["O", "2e", 0.6313, 0.25, 0.2535], ["O", "2e", 0.7729, 0.25, 0.6226], ["O", "2e", 0.9027, 0.25, 0.8672], ["O", "4f", 0.2171, 0.5452, 0.9037], ["O", "4f", 0.2513, 0.0638, 0.5978], ["O", "4f", 0.392, 0.5639, 0.2109]]}}, "notes_on_the_results": {"notes": ["Through its 7 O, Mg shares edges with 2 P, and corners with 7 V and 3 P. Through its 6 O, V1 shares edges with 2 V, and corners with 2 Mg, 2 V (V–O–V 125°) and 4 P. Through its 6 O, V2 shares an edge with 1 P, and corners with 3 Mg, 3 V (V–O–V 125 to 127°) and 3 P. Through its 5 O, V3 shares corners with 2 Mg, 1 V (V–O–V 127°) and 5 P. Through its 4 O, P1 shares an edge with 1 Mg, and corners with 4 V. Through its 4 O, P2 shares an edge with 1 V, and corners with 3 Mg and 3 V. Through its 4 O, P3 shares an edge with 1 Mg, and corners with 5 V.", "No other structure of this formula was found to lie lower.", "The magnetic order is undecided, since the lowest states are too close to rank with confidence.", "Occupations of the d shells' natural orbitals, out of 1 for each spin, with U = 1 eV on V: V1, majority 0.99, 0.98, 0.30, 0.19, 0.14 and minority 0.22, 0.17, 0.10, 0.06, 0.05; V2, majority 0.99, 0.98, 0.27, 0.19, 0.16 and minority 0.21, 0.18, 0.11, 0.08, 0.06; V3, majority 0.99 × 2, 0.22, 0.20, 0.16 and minority 0.19, 0.17, 0.12, 0.08, 0.07.", "The electrons with a U may settle in several states, and this is the lowest that a search found in this cell.", "The band gap is direct, at the zone-boundary point k = (0.5, 0, −0.5). Both edges of the gap belong to the majority spin. Here k is in the reciprocal axes of the conventional cell."]}, "run_times": {"relaxation_and_ground_state": ["The learned potential PET-OMat, first guess at the structure, which DFT may not use (40 atoms): 17 s on 4 vCPUs (Intel Xeon).", "r²SCAN+U single point, 6 runs (40 atoms, spin-polarised): from 24 s (12 k-points, light settings) to 2.6 min (96 k-points) on 4 vCPUs, summing to 8.0 min.", "r²SCAN+U single point, 2 runs (spin-polarised): 28 s (40 atoms, 80 k-points) and 3.8 min (80 atoms, 48 k-points) on 16 vCPUs.", "r²SCAN+U search for the lowest filling of the orbitals, 2 runs (40 atoms, 8 k-points, spin-polarised, light settings): 50 s to 17 min each on 4 vCPUs (Intel Xeon 6975P-C).", "r²SCAN+U relaxation (40 atoms, 48 k-points, spin-polarised, 7 steps): 1.7 min on 16 vCPUs (Intel Xeon).", "r²SCAN+U single point, 41 runs: from 13 s (40 atoms, 48 k-points, spin-polarised, light settings) to 1.9 min (80 atoms, 24 k-points, spin-polarised, light settings) on 16 vCPUs, summing to 36 min.", "r²SCAN+U single point with band energies (40 atoms, 96 k-points, bands at 114 k-points, spin-polarised): 5 s on one H100 GPU.", "r²SCAN+U single point with band energies (40 atoms, 96 k-points, bands at 37 k-points, spin-polarised): 59 s on 16 vCPUs (Intel Xeon).", "Together these used 13 vCPU-hours and 5 s of an H100."]}}